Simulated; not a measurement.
{"formula": "Li2PdBr5", "space_group": "Cmcm", "property": "one free layer's structure and bands, and the energy to peel it off the crystal", "method": {"name": "r²SCAN+rVV10", "program": "dft", "known_error": "In our tests its exfoliation energies lay within the wide scatter of measurements for three crystals and 35% under the one measurement for a fourth, and of gapless layers only graphene has been compared, whose work function it put 0.3 eV too low."}, "notes": ["Energies are for each Å² that the layer has in the crystal.", "The layer's values leave out spin–orbit coupling.", "The shortest contact between the crystal's layers is Br–Br.", "The layer was relaxed with about 14 Å of vacuum between its images, keeping its symmetry, and wasn't tested for distortions or unstable vibrations. Its cell is converged to about 0.3% by its stress, with any steps made between relaxations in fixed cells.", "The space group and the ground state are the bulk crystal's, as are the sizes of the errors in the later notes, though their warnings about the method hold for the layer too."], "caution": "The crystal's structure or ground state is in some doubt; see the notes after the results.", "values": {"exfoliation_energy_meV_per_Å2": 13.2, "exfoliation_energy_meV_per_atom": 53, "layer_band_gap_eV": 0.0, "layer_states_at_fermi_level_per_eV_per_atom": 0.08, "layer_work_function_eV": 6.27, "layer_magnetic_order": "none", "layer_thickness_between_outermost_nuclei_Å": 5.05, "layer_strain_when_freed_percent": {"least": -4.0, "greatest": 0.4}, "layer_spacing_in_the_crystal_Å": 6.4, "shortest_contact_between_layers_Å": 3.08}, "structure": {"free_layer": {"layer_group_in_its_standard_setting": "pmmn", "cell": {"a": 5.358, "b": 11.529, "gamma": 90.0}, "columns": ["element", "x", "y", "height_Å"], "atoms": [["Li", 0.75, 0.561, -0.84], ["Li", 0.75, 0.939, -0.84], ["Li", 0.25, 0.061, 0.84], ["Li", 0.25, 0.439, 0.84], ["Pd", 0.75, 0.25, -0.759], ["Pd", 0.25, 0.75, 0.759], ["Br", 0.75, 0.1012, -2.523], ["Br", 0.75, 0.3988, -2.523], ["Br", 0.25, 0.5967, -1.015], ["Br", 0.25, 0.9033, -1.015], ["Br", 0.25, 0.25, -0.644], ["Br", 0.75, 0.75, 0.644], ["Br", 0.75, 0.0967, 1.015], ["Br", 0.75, 0.4033, 1.015], ["Br", 0.25, 0.6012, 2.523], ["Br", 0.25, 0.8988, 2.523]], "relaxed_in": "r²SCAN+rVV10"}, "bulk_crystal": {"cell": {"a": 5.335, "b": 12.808, "c": 12.005}, "sites": [["Li", "8f", 0, 0.178, 0.0644], ["Pd", "4c", 0, 0.7994, 0.25], ["Br", "4c", 0, 0.2915, 0.25], ["Br", "8f", 0, 0.0614, 0.6104], ["Br", "8f", 0, 0.3334, 0.5958]], "relaxed_in": "r²SCAN+rVV10", "starting_structure": "a calculated one from the Alexandria database"}}, "ground_state": {"method": "r²SCAN+rVV10", "program": "dft", "energy_above_hull_meV_per_atom": 34, "magnetic_order": "none"}, "notes_on_the_results": {"notes": ["The remaining notes are on the crystal's structure and ground state.", "In our runs, under 1% of the halogen-rich crystals that began from a measured structure were metals without moments. So the real crystal may distort, split its valences or take moments, and have a gap, though HSE06 seldom opened one in such a metal's own structure."]}, "run_times": {"this_property": ["r²SCAN+rVV10 single point, 21 runs (16 atoms): from 8 s (55 k-points, cell with vacuum) to 45 s (605 k-points) on 16 vCPUs, summing to 9.5 min.", "r²SCAN+rVV10 relaxation in a fixed cell, 5 runs (16 atoms, 55 k-points, cell with vacuum): from 19 s (4 steps) to 25 s (5 steps) on 16 vCPUs (AMD EPYC), summing to 1.9 min.", "r²SCAN+rVV10 single point with band energies (16 atoms, 55 k-points, bands at 72 k-points, cell with vacuum): 38 s on 16 vCPUs (AMD EPYC).", "Together these used 3.2 vCPU-hours."]}}